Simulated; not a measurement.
{"material": "Pb(111) on HfO₂(101) (tetragonal zirconia structure)", "family": "metal films on oxides and halides", "design": {"metal": "Pb(111)", "substrate": "t-HfO2(101)"}, "interface": "Pb(111) on HfO₂(101) (tetragonal zirconia structure)", "metal_structure": "fcc", "model": "A clean film on a clean face, at 0 K. It is strained to a common cell with at least six of its atoms to a layer, and never to a smaller one or a multiple of that, even where the two lattices match, so it usually meets the face at many different sites. The work of adhesion is the work to part them, or twice the metal's surface energy if that is less. The contact angle follows from it by the Young–Dupré equation.", "method": "r²SCAN+rVV10 with PAW at 450 eV, in the DFT code. The learned potential PET-MAD searched for the face's reconstruction and the film's placing, and DFT relaxed the lowest that it found, with the ceramic's lower half held and the film's outer layers rigid. There is no dipole correction. Each material's crystal and surface energy, and an insulator's band edges, were calculated once beforehand, and aren't among this design's timed runs.", "check_against_measurements": {"summary": "The work of adhesion was compared with published wetting, mostly read at second hand (Harding 1970, Ogino 1973, Li 1992, Gladkikh 2015, and others). Nearly all is of liquid drops, whose works were divided by 0.78, the median ratio of the liquids' measured tensions to the calculated surface energies. On 46 pairs, changes were 0.73 J/m² off, against 0.84 for predicting none, but changes of substrate alone were no better than predicting none, and Fe, Co and Ni on silica came out about 1 J/m² too low. So the least change is supported only for a change of metal. A single contact angle, fitted to all pairs, does better, at 0.60. Pairs that reacted in the laboratory were left out, though some are allowed here, such as Ti on MgO. The angle was not scored, and the height and the barrier are unchecked. Three pairs that were found later, on Y₂O₃ and BaTiO₃, were missed by 0.4 to 0.6 J/m², and leave those figures nearly as they are. Only 16 of the listed crystals were compared, so the rest are unchecked, as are films of Sb, Bi and compounds.", "properties": {"work of adhesion": {"bar": "missed, with an error in a change of 0.73 J/m² where at most 0.45 was allowed, and 73% of signs right where 80% were needed", "least_change_taken_as_resolved": "0.8 J/m²"}}, "failed": {"a work of adhesion's change between two substrates": "an error in a change of 0.68 J/m², against a bar of 0.45 and 0.60 for predicting no change"}}, "work_of_adhesion_J_per_m2": 0.44, "work_to_part_J_per_m2": 0.44, "work_to_part_before_sides_relax_J_per_m2": 0.46, "work_to_part_by_PET_MAD_J_per_m2": 0.26, "given_back_as_sides_relax_J_per_m2": {"film": 0.01, "ceramic": 0.02}, "contact_angle_degrees": 93, "metal_surface_energy_J_per_m2": 0.47, "ceramic_surface_energy_mean_of_both_faces_J_per_m2": 1.57, "first_layer_above_highest_ceramic_atom_angstrom": 2.75, "first_layer_to_nearest_ceramic_atom": {"Pb–O": {"least_angstrom": 2.79, "mean_angstrom": 3.21, "film_atoms": 13, "film_atoms_near_the_least": 5, "near_means_within_angstrom": 0.35}, "Pb–Hf": {"least_angstrom": 3.75, "mean_angstrom": 3.95, "film_atoms": 13, "film_atoms_near_the_least": 11, "near_means_within_angstrom": 0.35}}, "in_the_top_angstrom_of_a_cell_of_the_bare_face": "2 O and 2 Hf", "area_angstrom2": 134.6, "film_principal_strains": [-0.0047, -0.0212], "angle_as_laid_between_film_shortest_in_plane_bond_and_face_shortest_repeat_degrees": 16.4, "k_mesh": [3, 3, 1], "electron_barrier_with_HSE06_edges_eV": 1.91, "ceramic_HSE06_gap_on_its_mesh_eV": 6.36, "barrier_range_over_the_middle_atoms_eV": 0.31, "barrier_definition": "The bulk's HSE06 conduction edge, lined up on the electrostatic potential at the slab's middle atoms, less the slab's r²SCAN+rVV10 Fermi level. The range is the span of those atoms' line-ups. That span is between single sites of a thin, relaxed slab, and isn't the mean's error. In 173 test designs the innermost atoms alone moved the mean by at most about 0.25 eV.", "bulk_HSE06_and_r2SCAN_edges_seconds_on_16_CPUs": 11, "structure_relaxed_by_PET_MAD": {"cell_angstrom": [[-6.285, 10.706, 0.0], [-6.285, -10.706, 0.0], [0.0, 0.0, 30.346]], "elements": ["O", "O", "O", "O", "O", "O", "O", "O", "O", "O", "O", "O", "Hf", "Hf", "Hf", "Hf", "Hf", "Hf", "Hf", "Hf", "Hf", "Hf", "Hf", "Hf", "O", "O", "O", "O", "O", "O", "O", "O", "O", "O", "O", "O", "O", "O", "O", "O", "O", "O", "O", "O", "O", "O", "O", "O", "Hf", "Hf", "Hf", "Hf", "Hf", "Hf", "Hf", "Hf", "Hf", "Hf", "Hf", "Hf", "O", "O", "O", "O", "O", "O", "O", "O", "O", "O", "O", "O", "O", "O", "O", "O", "O", "O", "O", "O", "O", "O", "O", "O", "Hf", "Hf", "Hf", "Hf", "Hf", "Hf", "Hf", "Hf", "Hf", "Hf", "Hf", "Hf", "O", "O", "O", "O", "O", "O", "O", "O", "O", "O", "O", "O", "Pb", "Pb", "Pb", "Pb", "Pb", "Pb", "Pb", "Pb", "Pb", "Pb", "Pb", "Pb", "Pb", "Pb", "Pb", "Pb", "Pb", "Pb", "Pb", "Pb", "Pb", "Pb", "Pb", "Pb", "Pb", "Pb", "Pb", "Pb", "Pb", "Pb", "Pb", "Pb", "Pb", "Pb", "Pb", "Pb", "Pb", "Pb", "Pb", "Pb", "Pb", "Pb", "Pb", "Pb", "Pb", "Pb", "Pb", "Pb", "Pb", "Pb", "Pb", "Pb"], "positions_angstrom": [[-7.322, -5.54, 5.5], [-7.322, -1.971, 5.5], [-1.037, 1.598, 5.5], [-7.322, 1.598, 5.5], [-7.322, 5.166, 5.5], [-7.322, 8.735, 5.5], [-4.501, 3.524, 5.749], [-4.501, 7.093, 5.749], [-4.501, -0.045, 5.749], [-10.786, -0.045, 5.749], [-4.501, -7.182, 5.749], [-4.501, -3.613, 5.749], [-2.248, 3.631, 6.448], [-8.534, -3.506, 6.448], [-2.248, 0.063, 6.448], [-8.534, 0.063, 6.448], [-8.534, 3.631, 6.448], [-2.248, -3.506, 6.448], [-5.469, 5.288, 6.359], [-5.469, 8.856, 6.359], [-5.469, 1.719, 6.359], [-5.469, -8.986, 6.359], [-5.469, -5.418, 6.359], [-5.469, -1.849, 6.359], [-9.366, -5.347, 7.045], [-9.366, -1.778, 7.045], [-3.081, 1.79, 7.045], [-9.366, 1.79, 7.045], [-9.366, 5.359, 7.045], [-3.081, -1.778, 7.045], [-6.664, -7.262, 7.266], [-6.664, -3.693, 7.266], [-0.379, -0.125, 7.266], [-6.664, -0.125, 7.266], [-6.664, 3.444, 7.266], [-6.664, 7.013, 7.266], [-5.237, 5.236, 8.417], [-5.237, 8.805, 8.417], [-5.237, 1.667, 8.417], [-11.522, 1.667, 8.417], [-5.237, -5.47, 8.417], [-5.237, -1.901, 8.417], [-2.503, 3.569, 8.719], [-8.788, -3.569, 8.719], [-2.503, 0.0, 8.719], [-8.788, -0.0, 8.719], [-8.788, 3.569, 8.719], [-2.503, -3.569, 8.719], [-6.492, -7.137, 9.303], [-6.492, -3.569, 9.303], [-0.207, -0.0, 9.303], [-6.492, 0.0, 9.303], [-6.492, 3.569, 9.303], [-6.492, 7.137, 9.303], [-3.35, 5.353, 9.303], [-9.635, -1.784, 9.303], [-3.35, 1.784, 9.303], [-9.635, 1.784, 9.303], [-3.35, -5.353, 9.303], [-3.35, -1.784, 9.303], [-7.357, -5.363, 9.973], [-7.359, -1.793, 9.964], [-1.081, 1.776, 9.971], [-7.354, 1.774, 9.979], [-7.347, 5.347, 9.974], [-1.088, -1.788, 9.951], [-4.65, 3.47, 10.214], [-4.607, 7.03, 10.194], [-4.6, -0.099, 10.199], [-10.896, -0.124, 10.194], [-4.641, -7.256, 10.194], [-4.602, -3.708, 10.211], [-3.203, 5.242, 11.372], [-9.477, -1.894, 11.373], [-3.212, 1.743, 11.377], [-9.508, 1.687, 11.351], [-9.456, 5.145, 11.389], [-3.198, -1.9, 11.375], [-6.744, -7.157, 11.683], [-6.713, -3.576, 11.633], [-0.429, -0.01, 11.604], [-6.698, -0.025, 11.642], [-6.786, 3.551, 11.73], [-6.712, 7.162, 11.6], [-4.462, 3.52, 12.259], [-4.399, 7.108, 12.242], [-4.419, -0.039, 12.247], [-10.692, -0.048, 12.243], [-4.458, -7.209, 12.244], [-4.405, -3.62, 12.257], [-7.615, -5.327, 12.172], [-7.602, -1.772, 12.17], [-1.336, 1.757, 12.182], [-7.652, 1.752, 12.203], [-7.569, 5.44, 12.161], [-1.318, -1.74, 12.158], [-5.352, 5.348, 12.897], [-5.326, 8.889, 12.906], [-5.319, 1.732, 12.93], [-5.351, -8.996, 12.92], [-5.322, -5.39, 12.924], [-5.3, -1.83, 12.932], [-2.575, 3.484, 13.217], [-8.796, -3.692, 13.147], [-2.496, -0.078, 13.097], [-8.793, -0.1, 13.112], [-8.942, 3.227, 13.292], [-2.505, -3.74, 13.123], [-11.322, -4.034, 16.203], [-13.736, -1.542, 16.192], [-14.76, -4.739, 16.064], [-15.572, -7.975, 15.698], [-10.341, -0.686, 16.164], [-16.145, 0.873, 16.08], [-17.233, -2.341, 16.105], [-18.134, -5.641, 16.012], [-12.71, 1.763, 16.079], [-12.27, -7.298, 16.091], [-19.626, 0.106, 16.034], [-14.337, 7.43, 15.938], [-15.174, 4.047, 15.709], [-9.863, -2.667, 18.94], [-12.295, -0.185, 18.942], [-13.264, -3.508, 18.96], [-14.234, -6.766, 18.864], [-15.186, -10.049, 18.865], [-14.692, 2.273, 18.879], [-15.695, -1.034, 18.917], [-16.679, -4.329, 18.9], [-11.334, 3.111, 18.856], [-17.112, 4.72, 18.901], [-18.108, 1.442, 18.817], [-19.105, -1.865, 18.872], [-13.757, 5.553, 18.86], [-8.359, -1.359, 21.986], [-10.776, 1.112, 21.986], [-11.743, -2.183, 21.986], [-12.71, -5.477, 21.986], [-13.677, -8.771, 21.986], [-13.194, 3.582, 21.986], [-14.161, 0.288, 21.986], [-15.128, -3.006, 21.986], [-16.095, -6.3, 21.986], [-15.611, 6.053, 21.986], [-16.578, 2.758, 21.986], [-17.545, -0.536, 21.986], [-18.512, -3.83, 21.986], [-11.26, -4.104, 24.846], [-13.677, -1.634, 24.846], [-14.644, -4.928, 24.846], [-15.611, -8.222, 24.846], [-10.293, -0.81, 24.846], [-16.095, 0.837, 24.846], [-17.062, -2.457, 24.846], [-18.029, -5.751, 24.846], [-12.71, 1.66, 24.846], [-12.227, -7.398, 24.846], [-19.479, 0.014, 24.846], [-14.161, 7.425, 24.846], [-15.128, 4.131, 24.846]]}, "structure_relaxed_by_DFT": {"cell_angstrom": [[-6.285, 10.706, 0.0], [-6.285, -10.706, 0.0], [0.0, 0.0, 30.346]], "elements": ["O", "O", "O", "O", "O", "O", "O", "O", "O", "O", "O", "O", "Hf", "Hf", "Hf", "Hf", "Hf", "Hf", "Hf", "Hf", "Hf", "Hf", "Hf", "Hf", "O", "O", "O", "O", "O", "O", "O", "O", "O", "O", "O", "O", "O", "O", "O", "O", "O", "O", "O", "O", "O", "O", "O", "O", "Hf", "Hf", "Hf", "Hf", "Hf", "Hf", "Hf", "Hf", "Hf", "Hf", "Hf", "Hf", "O", "O", "O", "O", "O", "O", "O", "O", "O", "O", "O", "O", "O", "O", "O", "O", "O", "O", "O", "O", "O", "O", "O", "O", "Hf", "Hf", "Hf", "Hf", "Hf", "Hf", "Hf", "Hf", "Hf", "Hf", "Hf", "Hf", "O", "O", "O", "O", "O", "O", "O", "O", "O", "O", "O", "O", "Pb", "Pb", "Pb", "Pb", "Pb", "Pb", "Pb", "Pb", "Pb", "Pb", "Pb", "Pb", "Pb", "Pb", "Pb", "Pb", "Pb", "Pb", "Pb", "Pb", "Pb", "Pb", "Pb", "Pb", "Pb", "Pb", "Pb", "Pb", "Pb", "Pb", "Pb", "Pb", "Pb", "Pb", "Pb", "Pb", "Pb", "Pb", "Pb", "Pb", "Pb", "Pb", "Pb", "Pb", "Pb", "Pb", "Pb", "Pb", "Pb", "Pb", "Pb", "Pb"], "positions_angstrom": [[-7.322, -5.54, 5.5], [-7.322, -1.971, 5.5], [-1.037, 1.598, 5.5], [-7.322, 1.598, 5.5], [-7.322, 5.166, 5.5], [-7.322, 8.735, 5.5], [-4.501, 3.524, 5.749], [-4.501, 7.093, 5.749], [-4.501, -0.045, 5.749], [-10.786, -0.045, 5.749], [-4.501, -7.182, 5.749], [-4.501, -3.613, 5.749], [-2.248, 3.631, 6.448], [-8.534, -3.506, 6.448], [-2.248, 0.063, 6.448], [-8.534, 0.063, 6.448], [-8.534, 3.631, 6.448], [-2.248, -3.506, 6.448], [-5.469, 5.288, 6.359], [-5.469, 8.856, 6.359], [-5.469, 1.719, 6.359], [-5.469, -8.986, 6.359], [-5.469, -5.418, 6.359], [-5.469, -1.849, 6.359], [-9.366, -5.347, 7.045], [-9.366, -1.778, 7.045], [-3.081, 1.79, 7.045], [-9.366, 1.79, 7.045], [-9.366, 5.359, 7.045], [-3.081, -1.778, 7.045], [-6.664, -7.262, 7.266], [-6.664, -3.693, 7.266], [-0.379, -0.125, 7.266], [-6.664, -0.125, 7.266], [-6.664, 3.444, 7.266], [-6.664, 7.013, 7.266], [-5.237, 5.236, 8.417], [-5.237, 8.805, 8.417], [-5.237, 1.667, 8.417], [-11.522, 1.667, 8.417], [-5.237, -5.47, 8.417], [-5.237, -1.901, 8.417], [-2.503, 3.569, 8.719], [-8.788, -3.569, 8.719], [-2.503, 0.0, 8.719], [-8.788, 0.0, 8.719], [-8.788, 3.569, 8.719], [-2.503, -3.569, 8.719], [-6.492, -7.137, 9.303], [-6.492, -3.569, 9.303], [-0.207, 0.0, 9.303], [-6.492, 0.0, 9.303], [-6.492, 3.569, 9.303], [-6.492, 7.137, 9.303], [-3.35, 5.353, 9.303], [-9.635, -1.784, 9.303], [-3.35, 1.784, 9.303], [-9.635, 1.784, 9.303], [-3.35, -5.353, 9.303], [-3.35, -1.784, 9.303], [-7.368, -5.361, 9.907], [-7.367, -1.794, 9.902], [-1.088, 1.775, 9.903], [-7.366, 1.774, 9.901], [-7.362, 5.351, 9.91], [-1.091, -1.79, 9.891], [-4.631, 3.469, 10.188], [-4.612, 7.032, 10.183], [-4.605, -0.099, 10.18], [-10.899, -0.118, 10.181], [-4.625, -7.251, 10.177], [-4.605, -3.69, 10.188], [-3.191, 5.241, 11.34], [-9.466, -1.9, 11.345], [-3.197, 1.714, 11.346], [-9.483, 1.67, 11.328], [-9.459, 5.189, 11.353], [-3.189, -1.892, 11.349], [-6.779, -7.153, 11.59], [-6.757, -3.578, 11.574], [-0.483, -0.01, 11.564], [-6.75, -0.015, 11.574], [-6.814, 3.561, 11.604], [-6.765, 7.155, 11.565], [-4.42, 3.521, 12.241], [-4.39, 7.101, 12.24], [-4.416, -0.043, 12.233], [-10.681, -0.052, 12.235], [-4.414, -7.204, 12.234], [-4.406, -3.625, 12.239], [-7.613, -5.326, 12.166], [-7.597, -1.754, 12.175], [-1.33, 1.79, 12.181], [-7.63, 1.798, 12.199], [-7.58, 5.424, 12.167], [-1.328, -1.738, 12.19], [-5.362, 5.327, 12.807], [-5.34, 8.886, 12.824], [-5.353, 1.744, 12.825], [-5.357, -8.98, 12.824], [-5.347, -5.398, 12.837], [-5.343, -1.83, 12.832], [-2.559, 3.461, 13.126], [-8.814, -3.717, 13.099], [-2.537, -0.098, 13.077], [-8.812, -0.13, 13.082], [-8.889, 3.301, 13.173], [-2.537, -3.729, 13.085], [-11.294, -4.05, 15.99], [-13.703, -1.58, 15.935], [-14.684, -4.838, 15.905], [-15.613, -8.11, 15.837], [-10.31, -0.725, 15.968], [-16.113, 0.883, 15.943], [-17.119, -2.386, 15.968], [-18.086, -5.679, 15.938], [-12.725, 1.729, 15.936], [-12.264, -7.332, 15.921], [-19.522, 0.084, 15.888], [-14.216, 7.484, 15.909], [-15.159, 4.156, 15.866], [-9.827, -2.686, 18.755], [-12.265, -0.22, 18.706], [-13.229, -3.517, 18.707], [-14.199, -6.819, 18.696], [-15.152, -10.107, 18.705], [-14.682, 2.26, 18.749], [-15.633, -1.041, 18.725], [-16.603, -4.351, 18.755], [-11.304, 3.067, 18.743], [-17.097, 4.734, 18.751], [-18.066, 1.443, 18.661], [-19.01, -1.859, 18.705], [-13.7, 5.558, 18.772], [-8.378, -1.331, 21.716], [-10.795, 1.14, 21.716], [-11.762, -2.154, 21.716], [-12.729, -5.448, 21.716], [-13.696, -8.742, 21.716], [-13.212, 3.61, 21.716], [-14.179, 0.316, 21.716], [-15.146, -2.978, 21.716], [-16.113, -6.272, 21.716], [-15.63, 6.081, 21.716], [-16.597, 2.787, 21.716], [-17.564, -0.507, 21.716], [-18.531, -3.801, 21.716], [-11.278, -4.076, 24.576], [-13.696, -1.605, 24.576], [-14.663, -4.899, 24.576], [-15.63, -8.193, 24.576], [-10.312, -0.782, 24.576], [-16.113, 0.865, 24.576], [-17.08, -2.429, 24.576], [-18.047, -5.723, 24.576], [-12.729, 1.689, 24.576], [-12.246, -7.37, 24.576], [-19.498, 0.042, 24.576], [-14.179, 7.454, 24.576], [-15.146, 4.159, 24.576]]}, "run_times": ["search of a film's placings with PET-MAD (160 atoms): 146 s on 16 vCPUs (AMD EPYC).", "r²SCAN+rVV10 relaxation of a slab, 5 runs (52 to 160 atoms): 72 to 1,211 s each on 16 vCPUs (AMD EPYC, Intel Xeon).", "r²SCAN+rVV10 levels of a slab (160 atoms): 444 s on 16 vCPUs (Intel Xeon)."]}